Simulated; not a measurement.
{"formula": "CaFeB4", "space_group": "Cmmm", "property": "magnetocrystalline anisotropy and orbital moments", "method": {"name": "r²SCAN with spin–orbit coupling, in the projected form, by second variation, summed by tetrahedra", "program": "dft", "known_error": "On 20 ferromagnetic metals in our tests, given their measured structures and orders, it had the measured easy direction for 16 and the anisotropy constant within a factor of two for 10, but another order can reverse its sign. r²SCAN has no unique form for spins that can tilt. On 60 random magnets with small cells, in the DFT code but with smearing, older PAW data and coarser k-meshes, the spin–orbit part in its multicollinear form, which we trust less, differed from the projected form's by a median of 21%, and had the other sign for 6. In the projected form, second variation came within 10% of self-consistent runs for 56 of the 58 of those that had both."}, "notes": ["The anisotropy is for 0 K, and includes the dipolar energy. We haven't tested the orbital moments against measurements.", "The remaining notes are on the crystal's structure and ground state.", "r²SCAN puts the magnetic metals Cr, Fe and Co too low in energy beside many of their compounds, so one that has been made can seem unstable, most of all where that element is among its competing phases.", "r²SCAN can give a metal moments that are too large, or that the real one lacks, and can choose the wrong order."], "structure": {"cell": {"a": 7.267, "b": 9.352, "c": 3.326}, "sites": [["Ca", "4i", 0, 0.1982, 0], ["Fe", "4g", 0.3349, 0, 0], ["B", "4h", 0.1346, 0, 0.5], ["B", "4j", 0, 0.4094, 0.5], ["B", "8q", 0.2213, 0.3449, 0.5]], "relaxed_in": "r²SCAN", "starting_structure": "a calculated one, made by putting other elements into a structure from the Materials Project or the Crystallography Open Database and relaxing it with the learned potential PET-OMat"}, "values": {"anisotropy_constant_MJ_per_m3": 0.54, "anisotropy_energy_meV_per_magnetic_atom": 0.19, "easy_axis": "c", "hard_axis": "a", "direction_is_clear_of_the_k_point_error": true, "orbital_moments_μB": {"spins along c": {"Fe": 0.048}, "spins along b": {"Fe": 0.014}}}, "ground_state": {"method": "r²SCAN", "program": "dft", "energy_above_hull_meV_per_atom": 51, "magnetic_order": "antiferromagnetic"}, "notes_on_the_results": {"notes": ["In the calculated order, spins are parallel out to 2.40 Å, and opposed in all of the Fe–Fe pairs at 3.33 Å and in all at 4.10 Å. The real crystal's pattern can be another.", "Spin–orbit coupling is added to the collinear state by second variation. In r²SCAN the spin moments within atomic spheres are Fe ±1.27 μB.", "The easiest direction is c. Spins along b cost 0.191 meV per magnetic atom more, and along a, the hardest, 0.211. The barrier between the first two is K = 0.54 MJ/m³, to within about 0.01 from the k-points and how they are summed.", "In meV per magnetic atom, the energy along b less that along c is made of +0.196 from spin–orbit coupling in second variation with smearing, +0.004 from removing the smearing and −0.010 from the dipolar fields between the atoms (without a sample's shape). Half the change in each element's spin–orbit energy is Ca +0.001, Fe +0.197, B +0.001. That splits what two elements cause together equally between them, and would add up to the first part if second order were exact.", "Orbital moments are means over a site's atoms, projected on orthogonalised (Löwdin) atomic orbitals, in second variation, and positive where parallel to the atom's spin.", "The dipolar part is summed over the spin density of the run without spin–orbit coupling. It leaves out each atom's field on itself, taking an atom to be all the points that lie nearest to it.", "In its projected form, r²SCAN sees the spin density only along the direction that is being tested, so a tilt of the spins away from that direction has no exchange field.", "The finest k-mesh has 1,728 points. The directions' energies are summed on it by tetrahedra, which have no smearing but converge more slowly with the k-mesh. The density, the spin and orbital moments and the elements' shares have a Gaussian smearing of 0.1 eV. The PAW data and the cutoff, of 561 eV, are the defaults of the DFT code."]}, "run_times": {"this_property": ["r²SCAN single point (24 atoms, 216 k-points, spin-polarised): 20 s on 8 vCPUs (Intel Xeon).", "NumPy and SciPy, dipolar sum over the spin density: 8 s on 8 vCPUs (Intel Xeon).", "r²SCAN single point with force-theorem magnetic anisotropy, continued from the converged state (24 atoms, 216 k-points, 1,728-point k-mesh for the non-self-consistent bands, spin-polarised): 5.7 min on 8 vCPUs (Intel Xeon).", "Together these used 49 vCPU-minutes."]}}